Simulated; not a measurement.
{"formula": "MnAlF5", "space_group": "Cmcm", "property": "electric field gradients and quadrupole couplings", "method": {"name": "r²SCAN+U (U = 1.7 eV on Mn)", "program": "dft", "known_error": "In our tests on 74 crystals, none a known magnet or with a U, 83 quadrupole couplings lay typically 10% from the measured ones, but small ones can be far off, and in four salts with nearly degenerate d orbitals Fe's Mössbauer splittings were mostly 1.6 to 3 times too large."}, "notes": ["The gradients are for atoms at rest. Vzz is the tensor's principal value of largest size. A coupling is the size of eQVzz/h, for the isotope's tabulated quadrupole moment Q (Stone, IAEA, INDC(NDS)-0833, 2021). A site's number counts its element's sites in the structure's order.", "The gradients are those of the magnetic state, whose order, uneven filling of the orbitals or slight distortion can give a site a gradient or an asymmetry that the structure's symmetry forbids. Where it makes a site's atoms differ, the largest is given. An NQR line leaves out the hyperfine field of that order, which would split it.", "The remaining notes are on the crystal's structure and ground state.", "In our tests on five chlorides and bromides, the gap in r²SCAN with a U was up to 1.5 eV too narrow. We have tested no fluoride, whose gap may be several eV too narrow.", "r²SCAN+U can choose the wrong magnetic order, or give one to a crystal that really has none."], "caution": "Some of these results are doubtful; see the notes after them.", "values": {"sites": {"Mn": {"Vzz_1e21_V_per_m2": -5.85, "asymmetry": 0.97, "isotope": "55Mn", "quadrupole_coupling_size_MHz": 46.7, "highest_NQR_line_MHz": 12.4}, "Al": {"Vzz_1e21_V_per_m2": 0.97, "asymmetry": 0.06, "Vzz_axis": "along a (towards a neighbouring F)", "isotope": "27Al", "quadrupole_coupling_size_MHz": 3.45, "highest_NQR_line_MHz": 1.03}, "F1": {"Vzz_1e21_V_per_m2": 11.2, "asymmetry": 0.02}, "F2": {"Vzz_1e21_V_per_m2": 10.4, "asymmetry": 0.01}, "F3": {"Vzz_1e21_V_per_m2": -7.05, "asymmetry": 0.66}}}, "structure": {"cell": {"a": 3.59, "b": 9.897, "c": 9.518}, "sites": [["Mn", "4a", 0, 0, 0], ["Al", "4c", 0, 0.2953, 0.25], ["F", "4c", 0, 0.8079, 0.25], ["F", "8f", 0, 0.1713, 0.1165], ["F", "8f", 0, 0.428, 0.1154]], "relaxed_in": "r²SCAN+U (U = 1.7 eV on Mn)", "starting_structure": "a measured one from the Crystallography Open Database"}, "ground_state": {"method": "r²SCAN+U", "program": "dft", "energy_above_hull_meV_per_atom": 12, "magnetic_order": "antiferromagnetic"}, "notes_on_the_results": {"notes": ["By Löwdin's projections, Al's p orbital along the axis of Vzz holds 0.36 electrons, and the two across it 0.36 each on average. These counts move charge from anions to cations, so they compare only between sites with like neighbours, and to about 0.03 electron. So small an imbalance says little about the gradient.", "Where the asymmetry is near 1, Vzz's sign and axis say little."]}, "run_times": {"this_property": ["r²SCAN+U single point with electric field gradients (28 atoms, 144 k-points, spin-polarised): 14 s on 16 vCPUs (AMD EPYC).", "r²SCAN+U single point (28 atoms, 144 k-points, spin-polarised): 42 s on 16 vCPUs (AMD EPYC).", "Together these used 15 vCPU-minutes."]}}